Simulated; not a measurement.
{"material": "monolayer PbI₂ on Ti(10-11)", "family": "contacts to monolayer semiconductors", "design": {"channel": "PbI2", "contact": "Ti", "face": "(10-11)"}, "system": "monolayer PbI₂ on Ti(10-11)", "channel": "PbI₂", "contact": "Ti", "contact_structure": "hcp", "contact_face": "(10-11)", "method": "One unstrained sheet on a slab of the contact, relaxed in r²SCAN+rVV10 by our DFT code, with 0.1 eV of Gaussian smearing, from a structure that the learned potential PET-MAD had chosen and relaxed. The Fermi level and the electrostatic potential are from r²SCAN+rVV10 single points in our DFT code. The work of separation is from r²SCAN+rVV10 single points on the whole and its two parts, in our DFT code. The free sheet's HSE06 band edges, from our DFT code, with spin–orbit shifts from HSE06 runs with and without the coupling in our DFT code, are placed by the electrostatic potential at the sheet's innermost atoms. The values are the cells' weighted mean. The check against measurements used spin–orbit shifts from r²SCAN+rVV10 in VASP, and wasn't repeated with the shifts that are used here.", "check_against_measurements": {"summary": "Against published spectra of 18 monolayers on clean conductors (such as those of Bruix et al.), hole barriers were 0.20 eV off (root mean square, and 0.64 at worst), and the change from one channel to another 0.13 eV off, while three monolayer transistors' electron barriers (Xing et al. and Liu et al.) were 0.16 to 0.63 eV under the calculated ones. The change from one contact to another is much less sure: in those spectra it was 0.23 eV off, no better than predicting no change (0.20), and in devices, mostly of thicker flakes that were calculated as one sheet, it was 0.34 eV off against 0.42, a gain that rests on one laboratory's series, with only 5 of 14 large calculated changes measured at half their size or more. One more measured contact gave no result, as its relaxation didn't settle. A later comparison, with one spectrum each of MoSSe, WSSe, PtTe₂, phosphorene, arsenene and PbI₂ (such as that of Sakano et al.), was worse: their hole barriers were 0.38 eV off (0.73 for phosphorene), and a change of channel 0.41 eV, against 0.73 for predicting none. Beyond those, only the dichalcogenides of Mo and W, PtSe₂, InSe and GaSe were compared. The other properties, the metallic compounds and most of the other contacts weren't.", "properties": {"electron barrier": {"bar": "missed, with an error of 0.23 eV in a change of contact in spectra, against 0.20 for predicting no change, though it met the bar in devices and, over all the spectra, for a change of channel", "least_change_taken_as_resolved": "0.45 eV"}, "hole barrier": {"bar": "missed, with an error of 0.23 eV in a change of contact in spectra, against 0.20 for predicting no change, though it met the bar in devices and, over all the spectra, for a change of channel", "least_change_taken_as_resolved": "0.45 eV"}}, "failed": {"a barrier's change between two contacts, against spectra": "an error in a change of 0.23 eV, against a bar of 0.40 and 0.20 for predicting no change, though it beat that against devices"}}, "limits": "This is an ideal, clean and static contact to an undoped sheet, unlike a metal that is evaporated straight onto one. The free sheet's edges are moved rigidly, which leaves out the contact's screening of the gap and the mixing of their states. Barriers read from transistors can be far lower. Only pure Fe, Co and Ni have spin, and no charge density wave is looked for, though a contact's free top layer can relax into one. The sheet can shift one thin slab's work function by up to about 0.3 eV.", "caution": "Some of these results are doubtful; see the notes after them.", "definitions": "The electron barrier is the sheet's conduction edge less the Fermi level, and the hole barrier the Fermi level less its valence edge. The spacing is between the two facing planes of atoms. The work of separation parts the two without letting either relax.", "free_sheet": {"structure": "1T", "lattice_A": [4.556, 4.556], "ionisation_energy_eV": 6.732, "electron_affinity_eV": 4.278}, "values": {"electron_barrier_eV": 1.444, "hole_barrier_eV": 1.01, "work_function_of_slab_underside_eV": 4.212, "vacuum_level_change_on_adding_sheet_eV": 0.715, "rigid_work_of_separation_J_per_m2": 3.175, "spacing_between_outer_planes_A": 2.11}, "cells": [{"contact_thickness": "8 planes", "contact_strains": [0.0365, -0.0375], "area_A2": 107.84, "weight": 0.5, "values": {"electron_barrier_eV": 1.48, "hole_barrier_eV": 0.974, "work_function_of_slab_underside_eV": 4.212, "vacuum_level_change_on_adding_sheet_eV": 0.749, "rigid_work_of_separation_J_per_m2": 3.195, "spacing_between_outer_planes_A": 2.111}, "largest_force_eV_per_A": 0.026, "structure_from_learned_potential": {"cell_A": [[-9.111, 0.0, 0.0], [2.278, -11.836, 0.0], [0.0, 0.0, 28.881]], "symbols": ["I", "Pb", "I", "I", "Pb", "I", "I", "Pb", "I", "I", "Pb", "I", "I", "Pb", "I", "I", "Pb", "I", "Ti", "Ti", "Ti", "Ti", "Ti", "Ti", "Ti", "Ti", "Ti", "Ti", "Ti", "Ti", "Ti", "Ti", "Ti", "Ti", "Ti", "Ti", "Ti", "Ti", "Ti", "Ti", "Ti", "Ti", "Ti", "Ti", "Ti", "Ti", "Ti", "Ti", "Ti", "Ti", "Ti", "Ti", "Ti", "Ti", "Ti", "Ti", "Ti", "Ti", "Ti", "Ti", "Ti", "Ti", "Ti", "Ti", "Ti", "Ti", "Ti", "Ti", "Ti", "Ti", "Ti", "Ti", "Ti", "Ti"], "positions_A": [[-13.305, -19.09, 20.693], [-10.766, -16.366, 18.848], [-9.176, -17.973, 15.775], [-14.228, -15.224, 18.996], [-13.746, -12.356, 18.35], [-11.368, -13.363, 15.804], [-8.847, -19.708, 21.767], [-7.806, -17.48, 19.728], [-5.088, -18.131, 16.118], [-11.058, -15.922, 21.881], [-8.912, -14.38, 20.393], [-7.382, -13.772, 15.914], [-11.069, -11.933, 19.778], [-12.768, -7.651, 19.096], [-10.353, -9.785, 16.024], [-6.699, -11.429, 20.239], [-8.965, -8.585, 19.58], [-6.481, -9.895, 15.884], [-0.009, 0.039, 13.792], [-2.424, -1.732, 13.777], [-4.654, -3.399, 13.715], [-0.038, -6.717, 13.841], [-6.867, -5.036, 13.724], [-2.33, -8.382, 13.797], [-4.582, -10.128, 13.73], [0.407, -9.582, 13.631], [-1.86, -11.302, 13.636], [-6.395, -1.16, 13.543], [-1.861, -4.515, 13.481], [0.448, -2.829, 13.423], [-4.162, -6.213, 13.507], [-6.42, -7.926, 13.683], [-6.484, -10.014, 11.683], [0.349, -11.705, 11.683], [-4.206, -1.56, 11.683], [0.349, -4.941, 11.683], [-6.484, -3.25, 11.683], [-1.928, -6.632, 11.683], [-4.206, -8.323, 11.683], [0.787, -7.738, 11.407], [-1.491, -9.428, 11.407], [-3.768, -11.119, 11.407], [-1.491, -2.665, 11.407], [-8.324, -0.974, 11.407], [-3.768, -4.356, 11.407], [-6.046, -6.047, 11.407], [-6.135, -8.192, 9.385], [0.699, -9.883, 9.385], [-1.579, -11.573, 9.385], [-8.413, -3.119, 9.385], [-6.135, -1.428, 9.385], [-1.579, -4.81, 9.385], [-3.857, -6.501, 9.385], [1.137, -5.915, 9.04], [-1.141, -7.606, 9.04], [-3.419, -9.297, 9.04], [-1.141, -0.843, 9.04], [-5.697, -10.988, 9.04], [-3.419, -2.534, 9.04], [-5.697, -4.224, 9.04], [-5.785, -6.37, 7.292], [1.048, -8.06, 7.292], [-1.23, -9.751, 7.292], [-8.063, -1.297, 7.292], [-3.508, -11.442, 7.292], [-1.23, -2.988, 7.292], [-3.508, -4.679, 7.292], [-7.625, -4.093, 7.0], [-0.792, -5.784, 7.0], [-3.07, -7.475, 7.0], [1.486, -10.857, 7.0], [-5.348, -9.166, 7.0], [-3.07, -0.711, 7.0], [-5.348, -2.402, 7.0]]}, "structure_after_dft": {"cell_A": [[-9.111, 0.0, 0.0], [2.278, -11.836, 0.0], [0.0, 0.0, 28.881]], "symbols": ["I", "Pb", "I", "I", "Pb", "I", "I", "Pb", "I", "I", "Pb", "I", "I", "Pb", "I", "I", "Pb", "I", "Ti", "Ti", "Ti", "Ti", "Ti", "Ti", "Ti", "Ti", "Ti", "Ti", "Ti", "Ti", "Ti", "Ti", "Ti", "Ti", "Ti", "Ti", "Ti", "Ti", "Ti", "Ti", "Ti", "Ti", "Ti", "Ti", "Ti", "Ti", "Ti", "Ti", "Ti", "Ti", "Ti", "Ti", "Ti", "Ti", "Ti", "Ti", "Ti", "Ti", "Ti", "Ti", "Ti", "Ti", "Ti", "Ti", "Ti", "Ti", "Ti", "Ti", "Ti", "Ti", "Ti", "Ti", "Ti", "Ti"], "positions_A": [[-13.462, -18.981, 20.069], [-10.763, -16.348, 18.624], [-9.128, -17.957, 15.77], [-14.274, -14.945, 18.929], [-13.722, -12.082, 18.298], [-11.427, -13.364, 15.822], [-8.987, -19.706, 21.685], [-7.866, -17.52, 19.605], [-5.146, -18.026, 16.124], [-10.98, -15.861, 21.6], [-8.62, -14.509, 20.207], [-7.388, -13.656, 15.974], [-11.081, -11.877, 19.762], [-12.611, -7.654, 18.892], [-10.448, -9.82, 16.076], [-6.796, -11.288, 20.13], [-9.143, -8.752, 19.504], [-6.556, -9.78, 15.844], [0.01, 0.064, 13.841], [-2.396, -1.681, 13.828], [-4.576, -3.364, 13.766], [-0.051, -6.673, 13.875], [-6.828, -4.964, 13.78], [-2.257, -8.344, 13.871], [-4.564, -10.12, 13.804], [0.359, -9.527, 13.677], [-1.909, -11.291, 13.649], [-6.48, -1.11, 13.584], [-1.935, -4.468, 13.496], [0.407, -2.812, 13.454], [-4.175, -6.142, 13.536], [-6.464, -7.876, 13.636], [-6.484, -10.014, 11.691], [0.349, -11.705, 11.691], [-4.206, -1.56, 11.691], [0.349, -4.941, 11.691], [-6.484, -3.25, 11.691], [-1.928, -6.632, 11.691], [-4.206, -8.323, 11.691], [0.787, -7.738, 11.403], [-1.491, -9.428, 11.403], [-3.768, -11.119, 11.403], [-1.491, -2.665, 11.403], [-8.324, -0.974, 11.403], [-3.768, -4.356, 11.403], [-6.046, -6.047, 11.403], [-6.135, -8.192, 9.428], [0.699, -9.883, 9.428], [-1.579, -11.573, 9.428], [-8.413, -3.119, 9.428], [-6.135, -1.428, 9.428], [-1.579, -4.81, 9.428], [-3.857, -6.501, 9.428], [1.137, -5.915, 9.135], [-1.141, -7.606, 9.135], [-3.419, -9.297, 9.135], [-1.141, -0.843, 9.135], [-5.697, -10.988, 9.135], [-3.419, -2.534, 9.135], [-5.697, -4.224, 9.135], [-5.785, -6.37, 7.326], [1.048, -8.06, 7.326], [-1.23, -9.751, 7.326], [-8.063, -1.297, 7.326], [-3.508, -11.442, 7.326], [-1.23, -2.988, 7.326], [-3.508, -4.679, 7.326], [-7.625, -4.093, 7.034], [-0.792, -5.784, 7.034], [-3.07, -7.475, 7.034], [1.486, -10.857, 7.034], [-5.348, -9.166, 7.034], [-3.07, -0.711, 7.034], [-5.348, -2.402, 7.034]]}}, {"contact_thickness": "10 planes", "contact_strains": [0.0365, -0.0375], "area_A2": 107.84, "weight": 0.5, "values": {"electron_barrier_eV": 1.408, "hole_barrier_eV": 1.046, "work_function_of_slab_underside_eV": 4.211, "vacuum_level_change_on_adding_sheet_eV": 0.681, "rigid_work_of_separation_J_per_m2": 3.155, "spacing_between_outer_planes_A": 2.109}, "largest_force_eV_per_A": 0.031, "structure_from_learned_potential": {"cell_A": [[-9.111, 0.0, 0.0], [2.278, -11.836, 0.0], [0.0, 0.0, 31.078]], "symbols": ["I", "Pb", "I", "I", "Pb", "I", "I", "Pb", "I", "I", "Pb", "I", "I", "Pb", "I", "I", "Pb", "I", "Ti", "Ti", "Ti", "Ti", "Ti", "Ti", "Ti", "Ti", "Ti", "Ti", "Ti", "Ti", "Ti", "Ti", "Ti", "Ti", "Ti", "Ti", "Ti", "Ti", "Ti", "Ti", "Ti", "Ti", "Ti", "Ti", "Ti", "Ti", "Ti", "Ti", "Ti", "Ti", "Ti", "Ti", "Ti", "Ti", "Ti", "Ti", "Ti", "Ti", "Ti", "Ti", "Ti", "Ti", "Ti", "Ti", "Ti", "Ti", "Ti", "Ti", "Ti", "Ti", "Ti", "Ti", "Ti", "Ti", "Ti", "Ti", "Ti", "Ti", "Ti", "Ti", "Ti", "Ti", "Ti", "Ti", "Ti", "Ti", "Ti", "Ti"], "positions_A": [[-13.762, -18.859, 23.122], [-11.202, -16.433, 20.973], [-9.131, -17.974, 18.012], [-14.452, -15.086, 21.325], [-13.838, -12.294, 20.443], [-11.371, -13.397, 18.046], [-9.294, -19.53, 24.078], [-8.317, -17.704, 21.572], [-5.075, -18.122, 18.352], [-10.905, -15.619, 23.953], [-8.933, -14.472, 21.966], [-7.369, -13.772, 18.142], [-11.25, -11.818, 21.974], [-13.415, -7.764, 21.546], [-10.35, -9.8, 18.283], [-6.814, -11.151, 22.216], [-9.321, -8.716, 22.1], [-6.511, -9.892, 18.078], [0.003, 0.019, 16.009], [-2.41, -1.736, 16.006], [-4.63, -3.402, 15.938], [-0.022, -6.725, 16.07], [-6.84, -5.038, 15.954], [-2.313, -8.408, 16.036], [-4.577, -10.146, 15.953], [0.409, -9.585, 15.881], [-1.86, -11.309, 15.888], [-6.39, -1.171, 15.781], [-1.862, -4.528, 15.706], [0.453, -2.847, 15.651], [-4.15, -6.222, 15.737], [-6.416, -7.923, 15.91], [-6.484, -10.014, 13.906], [0.349, -11.705, 13.906], [-4.206, -1.56, 13.906], [0.349, -4.941, 13.906], [-6.484, -3.25, 13.906], [-1.928, -6.632, 13.906], [-4.206, -8.323, 13.906], [0.787, -7.738, 13.614], [-1.491, -9.428, 13.614], [-3.768, -11.119, 13.614], [-1.491, -2.665, 13.614], [-8.324, -0.974, 13.614], [-3.768, -4.356, 13.614], [-6.046, -6.047, 13.614], [-6.135, -8.192, 11.642], [0.699, -9.883, 11.642], [-1.579, -11.573, 11.642], [-8.413, -3.119, 11.642], [-6.135, -1.428, 11.642], [-1.579, -4.81, 11.642], [-3.857, -6.501, 11.642], [1.137, -5.915, 11.332], [-1.141, -7.606, 11.332], [-3.419, -9.297, 11.332], [-1.141, -0.843, 11.332], [-5.697, -10.988, 11.332], [-3.419, -2.534, 11.332], [-5.697, -4.224, 11.332], [-5.785, -6.37, 9.41], [1.048, -8.06, 9.41], [-1.23, -9.751, 9.41], [-8.063, -1.297, 9.41], [-3.508, -11.442, 9.41], [-1.23, -2.988, 9.41], [-3.508, -4.679, 9.41], [-7.625, -4.093, 9.032], [-0.792, -5.784, 9.032], [-3.07, -7.475, 9.032], [1.486, -10.857, 9.032], [-5.348, -9.166, 9.032], [-3.07, -0.711, 9.032], [-5.348, -2.402, 9.032], [-5.436, -4.547, 7.3], [-7.714, -6.238, 7.3], [-0.88, -7.929, 7.3], [-5.436, -11.311, 7.3], [-3.158, -9.62, 7.3], [-0.88, -1.166, 7.3], [-3.158, -2.856, 7.3], [-7.276, -2.271, 7.0], [-0.442, -3.962, 7.0], [-2.72, -5.653, 7.0], [-7.276, -9.034, 7.0], [-4.998, -7.344, 7.0], [-0.442, -10.725, 7.0], [-4.998, -0.58, 7.0]]}, "structure_after_dft": {"cell_A": [[-9.111, 0.0, 0.0], [2.278, -11.836, 0.0], [0.0, 0.0, 31.078]], "symbols": ["I", "Pb", "I", "I", "Pb", "I", "I", "Pb", "I", "I", "Pb", "I", "I", "Pb", "I", "I", "Pb", "I", "Ti", "Ti", "Ti", "Ti", "Ti", "Ti", "Ti", "Ti", "Ti", "Ti", "Ti", "Ti", "Ti", "Ti", "Ti", "Ti", "Ti", "Ti", "Ti", "Ti", "Ti", "Ti", "Ti", "Ti", "Ti", "Ti", "Ti", "Ti", "Ti", "Ti", "Ti", "Ti", "Ti", "Ti", "Ti", "Ti", "Ti", "Ti", "Ti", "Ti", "Ti", "Ti", "Ti", "Ti", "Ti", "Ti", "Ti", "Ti", "Ti", "Ti", "Ti", "Ti", "Ti", "Ti", "Ti", "Ti", "Ti", "Ti", "Ti", "Ti", "Ti", "Ti", "Ti", "Ti", "Ti", "Ti", "Ti", "Ti", "Ti", "Ti"], "positions_A": [[-13.659, -18.898, 22.545], [-11.027, -16.45, 20.684], [-9.14, -17.952, 17.969], [-14.262, -14.868, 21.128], [-13.787, -12.022, 20.378], [-11.423, -13.36, 18.037], [-9.375, -19.6, 23.94], [-8.21, -17.777, 21.581], [-5.198, -17.998, 18.379], [-11.017, -15.724, 23.63], [-8.634, -14.717, 22.014], [-7.392, -13.67, 18.178], [-11.282, -11.689, 21.999], [-13.127, -7.814, 21.216], [-10.473, -9.806, 18.302], [-6.992, -11.256, 22.077], [-9.328, -8.851, 22.047], [-6.6, -9.757, 18.037], [0.001, 0.064, 16.056], [-2.402, -1.68, 16.041], [-4.583, -3.367, 15.986], [-0.06, -6.67, 16.095], [-6.84, -4.986, 16.009], [-2.268, -8.341, 16.08], [-4.583, -10.116, 16.022], [0.338, -9.519, 15.896], [-1.916, -11.283, 15.859], [-6.485, -1.102, 15.796], [-1.945, -4.461, 15.704], [0.409, -2.815, 15.657], [-4.186, -6.142, 15.736], [-6.466, -7.867, 15.837], [-6.484, -10.014, 13.916], [0.349, -11.705, 13.916], [-4.206, -1.56, 13.916], [0.349, -4.941, 13.916], [-6.484, -3.25, 13.916], [-1.928, -6.632, 13.916], [-4.206, -8.323, 13.916], [0.787, -7.738, 13.611], [-1.491, -9.428, 13.611], [-3.768, -11.119, 13.611], [-1.491, -2.665, 13.611], [-8.324, -0.974, 13.611], [-3.768, -4.356, 13.611], [-6.046, -6.047, 13.611], [-6.135, -8.192, 11.674], [0.699, -9.883, 11.674], [-1.579, -11.573, 11.674], [-8.413, -3.119, 11.674], [-6.135, -1.428, 11.674], [-1.579, -4.81, 11.674], [-3.857, -6.501, 11.674], [1.137, -5.915, 11.371], [-1.141, -7.606, 11.371], [-3.419, -9.297, 11.371], [-1.141, -0.843, 11.371], [-5.697, -10.988, 11.371], [-3.419, -2.534, 11.371], [-5.697, -4.224, 11.371], [-5.785, -6.37, 9.432], [1.048, -8.06, 9.432], [-1.23, -9.751, 9.432], [-8.063, -1.297, 9.432], [-3.508, -11.442, 9.432], [-1.23, -2.988, 9.432], [-3.508, -4.679, 9.432], [-7.625, -4.093, 9.126], [-0.792, -5.784, 9.126], [-3.07, -7.475, 9.126], [1.486, -10.857, 9.126], [-5.348, -9.166, 9.126], [-3.07, -0.711, 9.126], [-5.348, -2.402, 9.126], [-5.436, -4.547, 7.326], [-7.714, -6.238, 7.326], [-0.88, -7.929, 7.326], [-5.436, -11.311, 7.326], [-3.158, -9.62, 7.326], [-0.88, -1.166, 7.326], [-3.158, -2.856, 7.326], [-7.276, -2.271, 7.034], [-0.442, -3.962, 7.034], [-2.72, -5.653, 7.034], [-7.276, -9.034, 7.034], [-4.998, -7.344, 7.034], [-0.442, -10.725, 7.034], [-4.998, -0.58, 7.034]]}}], "notes_on_the_results": {"notes": ["a bond in the sheet has changed by over 10%, so the barriers only say where the free sheet's edges would lie"]}, "run_times": ["starting structure from the learned potential PET-MAD, 2 runs (74 to 88 atoms): 154 to 160 s each on 16 vCPUs (AMD EPYC).", "r²SCAN+rVV10 relaxation in our DFT code, 2 runs (74 to 88 atoms): 704 to 1,353 s each on 16 vCPUs (AMD EPYC).", "r²SCAN+rVV10 single point in our DFT code, 2 runs (74 to 88 atoms): 115 to 242 s each on 60 vCPUs (AMD EPYC, Intel Xeon).", "r²SCAN+rVV10 single points on the whole and its two parts in our DFT code, 2 runs (74 to 88 atoms): 256 to 415 s each on 16 vCPUs (AMD EPYC).", "HSE06 run on the free sheet of PbI₂ for its spin–orbit shifts, without the coupling, started from r²SCAN, in our DFT code (3 atoms): 760 s on 16 vCPUs (Intel Xeon).", "HSE06 run on the free sheet of PbI₂ for its spin–orbit shifts, with the coupling, started from r²SCAN, in our DFT code (3 atoms): 3,174 s on 16 vCPUs (Intel Xeon)."]}